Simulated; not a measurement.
{"property": "core-level binding energies and their shifts (XPS)", "surface": "hydroxylated bixbyite In₂O₃(111), with 3.4 bridging OH per nm²", "species": "What this step leaves on the surface.", "step": "Surface group's replacement, on hydroxylated bixbyite In₂O₃(111), with 3.4 bridging OH per nm²: NH₃ replaces a surface OH with NH₂, releasing H₂O", "equation": "OH* + NH₃ → NH₂* + H₂O", "notation": "A star marks what is bound to the surface.", "molecules": ["NH₃, ammonia", "H₂O, water"], "structure_from": "r²SCAN+rVV10 in our DFT code relaxed it, after a search with a learned potential. In that functional the step's energy is +0.31 eV, where a negative one is downhill. That doesn't show that the step occurs, and the product may have lower forms.", "series": ["Core levels after a step on several surfaces: NH₃ replaces a surface OH with NH₂, releasing H₂O, changing the surface", "Core levels after a step on hydroxylated bixbyite In₂O₃(111), with 3.4 bridging OH per nm²: HY replaces a surface OH with Y, releasing H₂O, changing the molecule HY"], "slab": "The slab was cut from the bulk crystal, with 3 trilayers, of which the lowest is held. Water was split on it, at places that were sought with the learned potential PET-MAD and ranked in r²SCAN+rVV10. Its back has the same ending, which is held too. Here its cell has 77 O, 48 In, 13 H and N in all, on 1.78 nm², which makes 0.56 of the added species per nm².", "definition": "A binding energy is the energy that takes one electron out of that atom's core shell, with the other electrons relaxed and the nuclei held, as in the main line of an X-ray photoelectron spectrum (XPS). It counts from the clean face's vacuum level, with the substrate's own lines held where they are on the clean face, as spectra are aligned in practice. A measured spectrum counts from the sample's Fermi level, and so lies several eV lower, so it's the distances between the lines here, the substrate's included, that compare with one. A shift is this line less the other, so that a positive one is a higher binding energy. Its initial-state part is the change in the depth of the shell's Kohn–Sham level without a hole, and its final-state part is the rest, which is negative where the hole is better screened. Satellites, multiplets and vibrations are left out.", "method": "Plane-wave PAW DFT in VASP 6.6.1, in r²SCAN, HSE06 and PBEsol, all on that one structure, with a cutoff of 450 eV, real-space projectors, Gaussian smearing of 0.05 eV, the Γ point, and the Coulomb kernel cut off across the vacuum. The PAW files are O, In_d, H and N_GW. Each energy is the difference of two self-consistent total energies, with and without the hole (ΔSCF). The hole is spherical and has no spin, and the rest of the core is frozen. The runs have no spin. The electron leaves the slab. Our own classical correction turns the thin slab, with a hole in every cell, into a thick solid with one hole. It treats the hole as a charge in a layered dielectric (after Komsa and Pasquarello, Phys. Rev. Lett. 110, 095505, 2013), whose permittivity is the slab's own answer to a field in r²SCAN. With a hole the bands' fillings are held, with few or no empty bands, so VASP's warnings of too few bands and of their order are expected. The energy is minimised until a step gains under 3 meV, or for at most 16 steps (twice, if those still gain over 30), in PBEsol from the ground state's orbitals, and then in each other functional from the last one's. That aims at the state which grows out of the ground state, though where the hole pulls an empty level down, electrons can drift into it. Charges are Bader's, from critic2, and count the hole's own. They're only a rough guide to a shift, since a hole makes its atom's basin swell, and the border between two atoms of one element moves easily. So a species' gain of Bader electrons overstates what the hole draws from the slab, most of all where its atom is bonded to the surface. A bond here is a distance within about 0.4 Å of the sum of two covalent radii.", "scale": "The calculation gives only differences, so each functional is made to match one measured line of each element, which no shift depends on: N 1s at 405.52 eV in NH3 gas (as given by Jana and Herbert, 2023); In 3d5/2 at 443.9 eV from the Fermi level in indium (as given by the X-Ray Data Booklet), with HSE06 made to match r²SCAN on InMe3 gas instead; O 1s at 539.9 eV in H2O gas (as given by Ozaki et al., 2016). ", "known_errors": "Our lab check was on OH, water and small molecules on oxides, half of them on TiO₂. r²SCAN missed 14 measured shifts between two lines of one element in one sample by 0.30 eV on average, or 11% of their mean size (HSE06 by 0.31 eV and PBEsol by 0.29 eV), and by 1.1 at most, and had the right sign in 14 of the 14 of 0.2 eV or more. It missed 4 distances between lines of unlike elements by 0.34 eV on average, or 0.16% (HSE06 by 0.26 eV and PBEsol by 0.53 eV), and by 0.5 at most. That met our own marks. The scale of In is set in a metallic crystal, and carries over to other materials less well. On such scales r²SCAN's binding energies of gases were off from measurements by -0.1 to +0.1 eV for Sn, -1.2 to -0.3 eV for Ti, -1.1 to -0.3 eV for Cr, +0.3 to +0.4 eV for Fe and +0.2 to +0.9 eV for Co (at most 0.3%), and no other element was tested. A distance between such a line and another element's has that error too, and shifts between like compounds should be surer. On the molecules by which we chose the PAW files, r²SCAN's shifts differed on average from those of all-electron PySCF, whose whole core relaxes, by 0.04 eV for N (1%; 8 molecules; 0.02 eV in the final-state part alone), 0.04 eV for In (2%; 3 molecules; 0.08 eV in the final-state part alone) and 0.03 eV for O (2%; 8 molecules; 0.05 eV in the final-state part alone). In tests on a few insulators and semiconductors, a line moved by 0.03 eV on average and 0.16 at most with the holes twice as far apart, at the same coverage (21 holes, in PBEsol); by 0.03 eV on average and 0.10 at most with a thicker slab (9 holes, in PBEsol); by 0.01 eV on average and 0.08 at most with a finer k-mesh (15 holes, in PBEsol); by 0.03 eV on average and 0.13 at most with a cutoff of 600 eV and exact projectors (9 holes, in r²SCAN). Between our thin slabs of one compound, the distance of the substrate's own lines from each other varies by up to about 0.4 eV (0.7 in SrTiO₃). No shift of a surface species from a free molecule was checked against measurements, and such a one also has the error of the face's vacuum level. The lines are for this coverage, and include the field of the species in the other cells. In three PBEsol tests outside metals, a quarter of the coverage moved a line by 0.14 to 0.37 eV, or 14 to 27% of the species' change to the vacuum level. A line also depends on its structure: bonds 0.02 Å shorter moved one molecule's Hf 4f by 0.22 eV.", "substrate": {"about": "Its own lines are of a hole on one atom near the clean slab's middle, which is only 4 Å under its outermost atoms, moved by their initial-state shifts to the mean of that element's atoms there.", "binding_energy_eV": {"In 3d5/2": {"r²SCAN": 448.24, "HSE06": 448.26, "PBEsol": 448.19}, "O 1s": {"r²SCAN": 533.87, "HSE06": 533.83, "PBEsol": 534.06}}, "standard_deviation_of_those_atoms'_levels_in_r²SCAN_eV": {"In": 0.26, "O": 0.22}, "electronic_permittivity_in_the_slab's_middle_in_r²SCAN": 4.4, "change_of_the_vacuum_level_from_the_clean_face's_in_r²SCAN_eV": -0.02}, "lines": [{"line": "N 1s", "atom": "N1", "which_is": "N in NH2, bonded to 2 H, and to 2 In of the surface", "atoms_like_it_with_itself": 1, "bond_lengths_ang": {"H": [1.02, 1.02], "surface In": [2.29, 2.31]}, "height_over_the_clean_face's_outermost_heavy_atom_ang": 0.2, "binding_energy_eV": {"r²SCAN": 402.32, "HSE06": 402.36, "PBEsol": 402.4}, "shifts": [{"from": "free NH3's N bonded to 3 H", "eV": {"r²SCAN": -3.2, "HSE06": -3.16, "PBEsol": -3.12}, "initial-state_part_in_r²SCAN_eV": -0.09, "final-state_part_in_r²SCAN_eV": -3.11}], "in_r²SCAN": {"bader_charge_without_and_with_the_hole_e": [-1.32, -1.25], "species'_gain_of_bader_electrons_with_the_hole": 0.37, "correction_for_the_hole's_images_already_included_eV": 1.83}}, {"line": "In 3d5/2", "atom": "In2", "which_is": "surface In bonded to 5 O, and to N of the species", "atoms_like_it_with_itself": 2, "bond_lengths_ang": {"O": [2.16, 2.18, 2.22, 2.26, 2.3], "species N": [2.31]}, "height_over_the_clean_face's_outermost_heavy_atom_ang": -1.3, "binding_energy_eV": {"r²SCAN": 448.38, "HSE06": 448.39, "PBEsol": 448.32}, "shifts": [{"from": "the substrate's own line", "eV": {"r²SCAN": 0.14, "HSE06": 0.14, "PBEsol": 0.13}, "initial-state_part_in_r²SCAN_eV": 0.05, "final-state_part_in_r²SCAN_eV": 0.09}], "in_r²SCAN": {"bader_charge_without_and_with_the_hole_e": [1.91, 2.32], "range_of_the_like_atoms'_initial-state_shifts_from_this_one_eV": [0.0, 0.14], "correction_for_the_hole's_images_already_included_eV": 1.69}}], "agreement_of_the_functionals": {"shifts_whose_sign_they_agree_on": 2, "shifts_whose_sign_they_disagree_on": 0, "their_mean_span": "0.04 eV, or 2% of the shifts' mean size"}, "clean_face's_top_atoms'_binding_energies_in_r²SCAN_eV": ["In bonded to 6 O, 1.2 Å deep: 448.66", "In bonded to 5 O, 1.3 Å deep: 448.44", "In bonded to 5 O, 1.7 Å deep: 448.78"], "structure": {"about": "In Å, with z along the outward normal. The atoms with lines are numbered, and the rest of the species and the slab's nearest atoms follow.", "cell_ang": [[14.324, 0.0, 0.0], [-7.162, 12.405, 0.0], [0.0, 0.0, 21.0]], "atoms": ["N1 0.00 0.00 0.00", "In2 -1.71 0.34 -1.52", "H -0.07 0.68 0.75", "H -0.02 -0.90 0.47", "O -3.68 -0.47 -1.11", "O 0.09 1.19 -2.42", "O -2.00 2.47 -0.99", "O -2.18 0.37 -3.73", "In 1.76 0.50 -1.38", "O -1.50 -1.89 -2.03", "O 1.83 2.61 -0.83", "O 1.70 -1.43 -2.37", "In 0.22 -3.04 -1.97", "In -3.65 -2.39 -1.92", "In -0.09 3.30 -1.44", "In -0.29 1.52 -4.41", "In -1.63 -1.59 -4.42"]}, "run_times": ["the ground state of a slab in VASP, in PBEsol and then r²SCAN and then HSE06, with its answer to a field (139 atoms): 3,528 s on 16 vCPUs (Intel Xeon).", "a core hole of a slab in VASP, in PBEsol and then r²SCAN and then HSE06, 2 runs (139 atoms): 1,882 to 2,391 s each on 16 vCPUs (Intel Xeon)."]}